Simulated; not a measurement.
{"formula": "MgZr2Al2", "space_group": "P4/mbm", "property": "orbital make-up of the electronic states", "method": {"name": "r²SCAN, with Löwdin's projections of the states", "program": "our DFT code", "known_error": "In our tests on 61 crystals, our DFT code and VASP agreed within 0.05 eV on a centre and 1 point on a share nine times in ten, but another choice of orbitals often changes a share by 10 to 60% of itself, and typically moves a centre by 0.1 eV, or by 0.3 for an early metal's d and 0.7 for a metal's p."}, "notes": ["Our DFT code projects the states on free atoms' orbitals, made orthogonal by Löwdin's method, and our own script averages over energy, so counts and shares are approximate.", "A shell's centre is the mean energy of the middle 80% of its filled states, over all its element's atoms, and its marks are the means around their 10% and 90% points. Its count includes its share of the bonds, so a formally empty shell has one too.", "Energies are from the Fermi level, and states are counted down to −17 eV. A shell may have gaps between its marks, so its centre is a mean and needn't be a level. Weight in a distant band can pull a mark far out, and the centre too.", "Densities of states are of both spins, and are converged to about 5%, except beside narrow peaks and in dips. Those at the Fermi level are averaged over about 0.1 eV, so beside a steep edge they take in its tail.", "The rest of the states lies in shells that aren't named, such as most elements' outer s, or in no orbital, as between the atoms. Most metals' empty p shells aren't projected on, so their neighbours' counts and shares take in part of that weight."], "structure": {"cell": {"a": 7.313, "c": 3.775}, "sites": [["Mg", "2a", 0, 0, 0], ["Zr", "4h", 0.176, 0.676, 0.5], ["Al", "4g", 0.3782, 0.8782, 0]], "relaxed_in": "r²SCAN", "starting_structure": "a calculated one from the Alexandria database"}, "values": {"filled_shells": {"Zr 4d": {"electrons_per_atom": 3.3, "centre_eV": -1.69, "lower_mark_eV": -4.4, "upper_mark_eV": -0.5}, "Al 3p": {"electrons_per_atom": 2.6, "centre_eV": -2.41, "lower_mark_eV": -5.3, "upper_mark_eV": -0.9}}, "states_at_the_fermi_level_per_eV_per_atom": 0.26, "mean_states_per_eV_per_atom_in_ranges_from_the_fermi_level": {"−1.5 to 0 eV": 0.71, "−0.3 to 0 eV": 0.24, "0 to 0.3 eV": 0.53, "0 to 1.5 eV": 0.72}, "shares_at_the_fermi_level_percent": {"Zr 4d": 77, "Al 3p": 14, "the rest": 9}, "states_at_the_fermi_level_per_eV_per_atom_of_its_element": {"Zr 4d": 0.51, "Al 3p": 0.092}}, "ground_state": {"method": "r²SCAN", "program": "our DFT code", "energy_above_hull_meV_per_atom": 77, "magnetic_order": "none"}, "notes_on_the_results": {"notes": ["Within 1.5 eV of the Fermi level the density of states, per eV and atom and averaged over about 0.1 eV, is highest (1.18) at +0.80 eV. It stays above half of that from +0.18 to +0.97 eV. Within 1.5 eV of the Fermi level it is lowest (0.22) at −0.10 eV."]}, "run_times": {"this_property": ["Our DFT code, r²SCAN single point with density of states (10 atoms, 250 k-points, 1,377-point k-mesh for the density of states): 9 s on 16 vCPUs (AMD EPYC)."]}}